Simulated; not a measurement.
{"formula": "CsLi2ICl2", "space_group": "P2_1/m", "property": "relaxed structure and formation energy", "method": {"name": "r²SCAN+rVV10", "program": "dft"}, "notes": ["The values with spin–orbit coupling rest on a further run, with no atom moved. All the others leave it out.", "The hull is built from a list of measured and predicted phases of these elements, in the same method. Most of those were relaxed by a learned potential and then loosely by DFT, which in a few left the potential's cell as it was.", "A label such as Cl1 counts that element's sites, in the structure's order.", "The formation energy is relative to bcc Cs, bcc Li, solid I₂ and Cl₂ molecules.", "Our list of phases has no other structure of this formula, so none was compared.", "The gap of a halide in r²SCAN+rVV10 is typically 25 to 35% too narrow, by our tests.", "With spin–orbit coupling a gap in r²SCAN+rVV10 is usually too narrow, so it needn't be nearer the real one than the gap without."], "values": {"formation_energy_eV_per_atom": -1.939, "energy_above_hull_meV_per_atom": 79, "cohesive_energy_eV_per_atom": 3.29, "band_gap_eV": 5.45, "gap_is_direct": true, "least_direct_gap_eV": 5.45, "density_g_per_cm3": 3.18, "volume_Å3_per_atom": 29.96, "magnetic_order": "none", "formation_energy_with_spin_orbit_eV_per_atom": -1.934, "band_gap_with_spin_orbit_eV": 5.26, "least_direct_gap_with_spin_orbit_eV": 5.26, "dimensions_of_bonding": 3, "is_polar": false, "nearest_neighbours_Å": {"Li–Cl": 2.27, "Li–I": 2.8, "Cs–Cl": 3.46}, "neighbours": {"Cs": "7 Cl at 3.46 to 4.12 Å, 4 Li (2 at 4.00 and 2 at 4.07 Å) and 3 I (2 at 4.03 and 1 at 4.20 Å) [1 more Cl at 4.82 Å]", "Li": "2 Cl at 2.27 Å (116° apart) and 2 I at 2.80 and 2.81 Å [LiCl₂I₂ tetrahedron, angles 105 to 116°]", "I": "4 Li (2 at 2.80 and 2 at 2.81 Å) and 3 Cs (2 at 4.03 and 1 at 4.20 Å)", "Cl1": "2 Li at 2.27 Å (82° apart) and 3 Cs (1 at 3.46 and 2 at 3.61 Å)", "Cl2": "2 Li at 2.27 Å (83° apart) and 3 Cs (1 at 3.52 and 2 at 3.80 Å)"}, "shortest_distances_of_other_pairs_Å": {"Li–Li": 2.99}, "lowest_mixture_of_other_formulas": [{"formula": "LiCl", "space_group": "Fm-3m", "share_of_atoms": 0.667, "formation_energy_eV_per_atom": -2.126, "structure_is_from": "the Materials Project"}, {"formula": "CsI", "space_group": "Pm-3m", "share_of_atoms": 0.333, "formation_energy_eV_per_atom": -1.802, "structure_is_from": "the Materials Project"}], "energy_above_that_mixture_meV_per_atom": 79}, "structure": {"cell": {"a": 7.544, "b": 5.995, "c": 8.269, "beta": 105.97}, "sites": [["Cs", "2e", 0.1568, 0.25, 0.328], ["Li", "4f", 0.3549, 0.001, 0.8007], ["I", "2e", 0.6779, 0.25, 0.9221], ["Cl", "2e", 0.12, 0.25, 0.7366], ["Cl", "2e", 0.6393, 0.25, 0.4026]], "relaxed_in": "r²SCAN+rVV10", "before_relaxation": {"source": "a calculated one from the Alexandria database", "space_group": "P2_1/m", "cell": {"a": 7.742, "b": 6.128, "c": 8.937, "beta": 106.39}, "sites": [["Cs", "2e", 0.1675, 0.25, 0.3484], ["Li", "4f", 0.3541, 0.0014, 0.8101], ["I", "2e", 0.6718, 0.25, 0.9298], ["Cl", "2e", 0.123, 0.25, 0.7311], ["Cl", "2e", 0.6315, 0.25, 0.3775]]}}, "notes_on_the_results": {"notes": ["DFT reaches this structure both by itself and after a learned potential has taken the relaxation's first steps. No distortion of lower symmetry was looked for, except any that an order of spins or orbitals brings, so the crystal may be unstable against one.", "Through its 2 I and 2 Cl, Li shares edges with 3 Li, and corners with 2 Li (Li–I–Li 108°). That count leaves out Cs.", "No moments survive from a start with parallel spins.", "The band gap is direct, at Γ."], "on_the_method": {"known_error": "On compounds with a large volume per atom in our tests, it missed measured formation enthalpies by 0.06 eV per atom and volumes by 1.7% on average. Its competing phases and elements may have used any of our builds. Put on one zero, their energies agreed within 0.13 meV per atom in nine of ten, but about one magnetic run in fifty ended in another state."}}, "run_times": {"relaxation_and_ground_state": ["The learned potential PET-MAD, first guess at the structure, which DFT may not use (12 atoms): 10 s on 4 vCPUs (AMD EPYC).", "r²SCAN+rVV10 single point, 3 runs (12 atoms): from 5 s (18 k-points) to 10 s (24 k-points, spin-polarised) on 4 vCPUs (Intel Xeon), summing to 24 s.", "r²SCAN+rVV10 single point (12 atoms, 120 k-points): 16 s on 16 vCPUs (Intel Xeon).", "r²SCAN+rVV10 relaxation, 2 runs (12 atoms): 8 s (18 k-points, 5 steps) and 10 s (24 k-points, 6 steps) on 16 vCPUs (Intel Xeon).", "r²SCAN+rVV10 relaxation (12 atoms, 18 k-points, 2 steps): 6 s on 4 vCPUs (Intel Xeon).", "r²SCAN+rVV10 single point with band energies (12 atoms, 24 k-points, bands at 84 k-points): 10 s on 16 vCPUs (Intel Xeon).", "r²SCAN+rVV10 single point with band energies (12 atoms, 24 k-points, bands at 5 k-points): 6 s on 4 vCPUs (Intel Xeon).", "r²SCAN+rVV10+SOC single point with band energies, 2 runs (12 atoms, 18 k-points): 8 s (with a search for the band edges over many further k-points) and 13 s (bands at 11 k-points) on 16 vCPUs (Intel Xeon).", "Together these used 20 vCPU-minutes."]}}